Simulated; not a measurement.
{"reaction": "SnH3(iBu) → SnH2 + isobutane", "what": "Reductive elimination of H–iBu from trihydrido(isobutyl)tin, in the gas", "ligands": {"iBu": "isobutyl"}, "about": "Each species is calculated as one uncharged molecule in vacuum, in its lowest form found, whatever its form in a real solid, liquid or vapour. Molecules are chosen to fill series, and some have never been made.", "series": ["Reductive elimination of H–iBu from MH3(iBu), in the gas", "Reductive elimination of H–X from SnH3X, in the gas"], "method": {"program": "The DFT code, in Gaussian basis sets, with all electrons and scalar relativity (X2C).", "structures": "Shapes, conformers and spins were searched with the learned potential OrbMol-v2. The lowest few of each spin were then relaxed in PBE0-D3(BJ), which also gave the harmonic vibrations. That used x2c-TZVPPall on C and H, and the energies' basis on other atoms.", "energies": "Single points on those structures, each with a search for lower electronic states, in x2c-TZVPPall (quadruple zeta from K on) with added diffuse functions, and with no counterpoise correction. Open shells are unrestricted, and so is a singlet where that lowers it. Each species has the spin that is lowest in ωB97M-V, which is the main method. ωB97M(2) is a double hybrid.", "CCSD(T)": "On restricted Hartree–Fock orbitals, in x2c-TZVPPall, plus MP2's change on going to x2c-QZVPPall with added diffuse functions. Hf to Hg instead have cc-pwCVTZ-PP and cc-pwCVQZ-PP, with core potentials. The valence is correlated, with any shells just under it, and the rest is frozen. It isn't extrapolated to a complete basis.", "thermal_terms": "An ideal gas at 1 bar, of rigid rotors with PBE0-D3(BJ)'s unscaled harmonic vibrations. The entropy of modes under about 100 cm⁻¹ is damped by Grimme's formula. Only one conformer counts, so entropies and free energies of floppy molecules are rough. All the methods share these terms, and the spin–orbit shift.", "charges_and_bond_orders": "Intrinsic charges and spin populations come from the DFT code's own form of intrinsic atomic orbitals, and bond orders are Wiberg–Mayer indices in similar orbitals.", "spin_orbit_coupling": "Its shift is that of self-consistent two-component PBE0, in a triple-zeta basis with spin–orbit core potentials on heavy atoms. A light degenerate radical has its first-order lowering instead, and a free F, Cl or Br atom has its hydride's shift plus that lowering (an atom's from the DFT code's built-in PBE atom)."}, "check_against_measurements": "This reaction counts as unchecked, as the check had too few cases like it. On 16 measured enthalpies of reductive elimination (of H2, CH4, SiH4 or a halogen, mostly from groups 13 and 14), ωB97M-V is off by a mean of 11 kJ/mol (3.7%), and passes the marks that were set beforehand.", "check_of_the_search": "Of 139 random reactions that were searched again, with 2.5 times the effort and other random starts, 0 of 263 species and 2 of 32 saddles came out over 4 kJ/mol lower. The largest fall in a barrier was 41 kJ/mol (13%). The reaction enthalpies moved by a mean of 0.1 kJ/mol (0.04%). That leaves out 1 whose repeat hadn't ended.", "products_less_reactants": {"enthalpy_at_298_K_kJ_per_mol": {"ωB97M-V": 53.6, "PBE0-D3(BJ)": 58.2, "r²SCAN-D4": 59.1, "ωB97M(2)": 57.1, "CCSD(T)": 52.0}, "agreement": "The 5 values agree on its sign. They span 7 kJ/mol, or 13% of ωB97M-V's.", "its_parts_kJ_per_mol": {"ωB97M-V electronic energy": 52.7, "spin–orbit shift": -1.1, "PBE0-D3(BJ) zero-point energy": -0.6, "heating to 298 K": 2.5}, "PBE0-D3(BJ)_entropy_at_298_K_J_per_mol_K": 138, "ωB97M-V_Gibbs_energy_at_1_bar_kJ_per_mol": {"298 K": 12, "500 K": -17, "700 K": -45}, "D3(BJ)_dispersion's_part_of_PBE0's_value_kJ_per_mol": 10.3}, "barrier": {"path": "One step, in the reactant's spin, in which a hydrogen moves from the centre to the ligand, which leaves. No other mechanism was searched, and one may be faster.", "search": "It's the lowest found in 24 tries with the learned potential OrbMol-v2, refined in PBE0-D3(BJ). Only the potential's own saddle, which lies close by, was followed downhill to both sides.", "check_against_measurements": "This reaction counts as unchecked, as the check had too few cases like it. A check on 9 measured activation energies (of β-hydride elimination from alkyls of B, Al and Ga, and of the decay of SiH4, Si2H6 and GeH4) missed its marks, as only 5 gave a saddle in PBE0. With ωB97M-V added for such saddles, 9 of the same cases give one, and ωB97M-V is off by a mean of 10 kJ/mol (6.3%), and most on Si2H6, whose saddle lies under its products. Its changes between like molecules are 83% off, and too few are clear for a verdict.", "from_the_separate_reactants_to_the_saddle_without_tunnelling": {"enthalpy_at_298_K_kJ_per_mol": {"ωB97M-V": 234.2, "PBE0-D3(BJ)": 215.1, "r²SCAN-D4": 201.4, "ωB97M(2)": 231.3, "CCSD(T)": 215.1}, "agreement": "The 5 values agree on its sign. They span 33 kJ/mol, or 14% of ωB97M-V's.", "its_parts_kJ_per_mol": {"ωB97M-V electronic energy": 239.7, "spin–orbit shift": -0.1, "PBE0-D3(BJ) zero-point energy": -5.5, "heating to 298 K": 0.1}, "PBE0-D3(BJ)_entropy_at_298_K_J_per_mol_K": 3, "ωB97M-V_Gibbs_energy_at_1_bar_kJ_per_mol": {"298 K": 233, "500 K": 233, "700 K": 233}, "D3(BJ)_dispersion's_part_of_PBE0's_value_kJ_per_mol": 0.1}, "saddle_in_PBE0-D3(BJ)": {"imaginary_wavenumber_cm⁻¹": 1099, "breaking": [{"bond": "Sn–H", "length_Å": 1.701, "order": 0.77}, {"bond": "Sn–C", "length_Å": 2.498, "order": 0.78}], "forming": [{"bond": "C–H", "length_Å": 1.829, "order": 0.17}], "moving_hydrogen's_intrinsic_charge_e": 0.02, "centre's_intrinsic_charge_e": 0.3, "atoms_Å": "Sn 0.000 0.000 0.000; H -1.069 1.190 -0.578; H -0.362 -0.514 1.592; H 1.654 0.430 -0.090; C -1.081 3.619 -1.386; C -0.058 3.428 -0.276; C 0.171 4.743 0.468; C -0.469 2.351 0.702; H -2.049 3.910 -0.968; H -1.229 2.704 -1.966; H -0.768 4.401 -2.079; H 0.895 3.139 -0.734; H 0.497 5.528 -0.218; H -0.752 5.079 0.948; H 0.931 4.633 1.244; H -1.504 2.434 1.035; H 0.186 2.292 1.569"}}, "rates": {"method": "Transition-state theory for this one path, with no tunnelling or recrossing. It's capped where the step or its reverse would outrun the collisions of hard spheres 5 Å across. It's the forward rate alone, in the high-pressure limit, so a small molecule at a reactor's pressure can be far slower, and a surface far faster. The rates aren't checked against measurements, and an error of 10 kJ/mol changes one 8-fold at 300 °C. The methods share their entropies, whose error can be tenfold too, and isn't in the spread.", "200 °C": {"log10_of_the_rate_per_s": {"ωB97M-V": -12.7, "PBE0-D3(BJ)": -10.6, "r²SCAN-D4": -9.1, "ωB97M(2)": -12.4, "CCSD(T)": -10.6}, "spread_across_methods_in_powers_of_ten": 3.6, "in_ωB97M-V": {"set_by": "the saddle", "ΔH_kJ_per_mol": 234, "log10_of_the_prefactor_of_exp(−ΔH/RT)_per_s": 13.1}}, "300 °C": {"log10_of_the_rate_per_s": {"ωB97M-V": -8.2, "PBE0-D3(BJ)": -6.4, "r²SCAN-D4": -5.2, "ωB97M(2)": -7.9, "CCSD(T)": -6.4}, "spread_across_methods_in_powers_of_ten": 3.0, "in_ωB97M-V": {"set_by": "the saddle", "ΔH_kJ_per_mol": 233, "log10_of_the_prefactor_of_exp(−ΔH/RT)_per_s": 13.1}}, "400 °C": {"log10_of_the_rate_per_s": {"ωB97M-V": -4.9, "PBE0-D3(BJ)": -3.5, "r²SCAN-D4": -2.4, "ωB97M(2)": -4.7, "CCSD(T)": -3.5}, "spread_across_methods_in_powers_of_ten": 2.5, "in_ωB97M-V": {"set_by": "the saddle", "ΔH_kJ_per_mol": 233, "log10_of_the_prefactor_of_exp(−ΔH/RT)_per_s": 13.1}}}, "species": [{"species": "SnH3(iBu)", "name": "trihydrido(isobutyl)tin", "formula": "C4H12Sn", "spin": "singlet", "starts_relaxed": {"by the learned potential": 24, "by DFT, until clearly higher": 3}, "in_PBE0-D3(BJ)": {"bonds_to_the_centre": [{"ligand": "H", "count": 3, "distances_Å": {"Sn–H": 1.712}, "bond_order": 0.95, "relaxed_force_constant_N_per_m": 215, "ligand's_intrinsic_charge_e": -0.15}, {"ligand": "iBu", "count": 1, "distances_Å": {"Sn–C": 2.154}, "bond_order": 0.91, "relaxed_force_constant_N_per_m": 206, "ligand's_intrinsic_charge_e": -0.23}], "angles_degrees": {"C–Sn–H": [109, 110, 112], "H–Sn–H": [108, 109]}, "centre's_charge_e": {"intrinsic": 0.67, "Bader": 1.42}, "dipole_moment_D": 1.04, "highest_filled_level_eV": -7.8, "orbital_gap_eV": 7.54, "zero_point_energy_kJ_per_mol": 371.3, "entropy_at_298_K_J_per_mol_K": 384, "strongest_harmonic_infrared_bands_[cm⁻¹,km/mol]": [[688, 221], [721, 68], [1923, 490], [3106, 59], [3118, 78]], "atoms_Å": "Sn 0.000 0.000 0.000; H -1.424 -0.381 -0.871; H 0.151 -1.102 1.301; H 1.344 -0.189 -1.047; C -0.572 3.105 -1.468; C 0.365 3.084 -0.270; C 0.419 4.457 0.390; C -0.039 2.020 0.747; H -1.599 3.305 -1.149; H -0.574 2.154 -2.006; H -0.286 3.883 -2.178; H 1.372 2.846 -0.633; H 0.745 5.224 -0.317; H -0.569 4.743 0.761; H 1.108 4.463 1.237; H -1.049 2.217 1.118; H 0.626 2.047 1.614"}}, {"species": "SnH2", "name": "tin dihydride", "formula": "H2Sn", "spin": "singlet", "spins_tried": ["singlet", "triplet"], "starts_relaxed": {"by the learned potential": 18, "by DFT, until clearly higher": 6}, "in_PBE0-D3(BJ)": {"bonds_to_the_centre": [{"ligand": "H", "count": 2, "distances_Å": {"Sn–H": 1.774}, "bond_order": 0.97, "relaxed_force_constant_N_per_m": 176, "ligand's_intrinsic_charge_e": -0.16}], "angles_degrees": {"H–Sn–H": [91]}, "centre's_charge_e": {"intrinsic": 0.32, "Bader": 0.84}, "dipole_moment_D": 0.67, "highest_filled_level_eV": -6.62, "orbital_gap_eV": 3.63, "zero_point_energy_kJ_per_mol": 25.4, "entropy_at_298_K_J_per_mol_K": 230, "strongest_harmonic_infrared_bands_[cm⁻¹,km/mol]": [[786, 76], [1730, 846]], "atoms_Å": "Sn 0.000 0.000 0.000; H 1.169 0.105 -1.330; H 1.075 -1.102 0.882"}}, {"species": "isobutane", "name": "isobutane", "formula": "C4H10", "smiles": "CC(C)C", "spin": "singlet"}], "run_times": ["search over shapes, conformers and spins, with the learned potential OrbMol-v2, 3 runs (3 to 17 atoms): 14 to 66 s each on 4 vCPUs (AMD EPYC).", "PBE0-D3(BJ) relaxations and vibrations, in the DFT code (17 atoms): 266 s on 8 vCPUs (AMD EPYC).", "single points in four functionals, with PBE0's charges and bond orders, in the DFT code, 2 runs (17 atoms): 102 to 113 s each on 8 vCPUs (AMD EPYC).", "PBE0-D3(BJ) relaxations and vibrations, in the DFT code, 2 runs (3 to 14 atoms): 38 to 44 s each on 4 vCPUs (AMD EPYC).", "single points in four functionals, with PBE0's charges and bond orders, in the DFT code, 2 runs (3 to 14 atoms): 17 to 52 s each on 4 vCPUs (AMD EPYC).", "PBE0 single points without and with spin–orbit coupling, in the DFT code, 4 runs (3 to 17 atoms): 4 to 14 s each on 4 vCPUs (AMD EPYC).", "CCSD(T) in a triple-zeta basis, and MP2 in a quadruple-zeta one, in the DFT code, 3 runs (14 to 17 atoms): 26 to 110 s each on 16 vCPUs (AMD EPYC).", "CCSD(T) in a triple-zeta basis, and MP2 in a quadruple-zeta one, in the DFT code (3 atoms): 6 s on 4 vCPUs (AMD EPYC).", "search for the saddle point, with the learned potential OrbMol-v2 (17 atoms): 343 s on 4 vCPUs (AMD EPYC).", "PBE0-D3(BJ) saddle search and vibrations, in the DFT code (17 atoms): 135 s on 8 vCPUs (AMD EPYC)."]}